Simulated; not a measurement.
{"material": "amorphous Ti₀.₈Sc₀.₂O₁.₉ on 4H-SiC", "family": "amorphous insulators on GaN and silicon carbide", "design": {"channel": "4H-SiC", "host": "Ti", "guest": "Sc", "share": 0.2, "nitrogen": 0}, "what": "one cell of amorphous Ti₀.₈Sc₀.₂O₁.₉", "formula": "Sc8Ti32O76", "method": "Quenched from the melt with the learned potential PET-MAD, which also gave the vibrations, and relaxed with its cell in r²SCAN (our DFT code). The gap with vibrations is from one snapshot, so its difference from the gap at rest is noisy. A gap is at Γ. It passes over one filled level for every 20 anions, and up to as many empty ones that are spread over fewer than ten atoms. The number of empty levels that are passed over is 1 in r²SCAN, 1 in HSE06, and in dielectric-dependent PBE0 0 at rest and 4 in the snapshot. So those four gaps may not all end on the same level. With no empty level passed over in each, and the same filled ones, the gaps would be 3.40, 4.60, 4.99 and 4.34 eV. Our DFT code is version 0.2.0, and VASP is version 6.6.1, in our patched build r10. PET-MAD gives forces in two ways, as the gradient of its energy and by a quicker direct prediction, which needn't agree with it. This cell was quenched with the gradient, and the glasses in the method's own check against measurements with the direct forces. The optical permittivity is from r²SCAN in VASP.", "check_against_measurements": {"summary": "Barriers for holes were compared with 18 photoemission values from three groups, mostly of simple oxides on GaN. A change of insulator within one group's values was 0.63 eV off, against 1.03 eV for predicting no change, but among the metal oxides alone it was hardly better than predicting no change. Barriers for electrons failed the same check (1.6 eV off, no better than no change), and oxynitrides, the interface's own dipole and the other properties are unchecked.", "properties": {"barrier for holes": {"bar": "missed, with an error in a change of 0.63 eV, where 0.5 was allowed and predicting no change gives 1.03", "least_change_taken_as_resolved": "0.65 eV"}}, "failed": {"barrier for electrons": "an error in a change of 1.63 eV, against a bar of 0.50 and 1.60 for predicting no change"}}, "known_limit": "Against 12 measured cases on GaN and SiC, ten of this method's conduction edges were within about 0.8 eV, as often high as low. MgO's was about 3 eV too low, and that of an oxide of Al and Ti 1.5 eV too high. So a change in the barrier for electrons between insulators was no better than predicting none.", "caveats": ["By our own rule, a cell is partly crystallised if its cations' strongest Bragg peak is over half a perfect crystal's. Glassy ones have 0.15 to 0.4 of it, and some lie between.", "The hybrid's gaps of these glasses can miss those of real films by about 2 eV either way. Silica's is 9.9 eV against a measured 8.9 (Afanas'ev and Stesmans, 2000), and MgO's barriers on GaN are 2.3 eV for holes and 0.1 for electrons, against a measured 1.2 and 2.8 (Supardan and colleagues, 2019)."], "quench_ps": 14.7, "partly_crystallised": false, "density_g_cm3": 3.451, "optical_permittivity_zz": 4.725, "gap_ev": {"r2scan": 3.406, "hse06": 4.601, "dielectric_dependent_pbe0": 4.993, "dielectric_dependent_pbe0_with_vibrations": null}, "cations": {"Sc": {"anions_around": 6.0, "median_bond_angstrom": 2.141}, "Ti": {"anions_around": 5.344, "median_bond_angstrom": 1.911}}, "largest_force_left_ev_angstrom": 0.062, "structure_from_learned_potential": {"lattice_angstrom": [[11.436, 0.0, 0.0], [0.0, 11.436, 0.0], [0.0, 0.0, 11.436]], "sites_fractional": [["O", 0.207, 0.9821, 0.4372], ["O", 0.3711, 0.2142, 0.9173], ["O", 0.099, 0.6155, 0.7461], ["O", 0.5646, 0.2471, 0.5954], ["O", 0.5663, 0.2003, 0.3491], ["O", 0.6608, 0.9443, 0.1456], ["O", 0.8971, 0.5756, 0.6258], ["Ti", 0.0679, 0.5061, 0.6416], ["O", 0.7927, 0.0514, 0.3012], ["O", 0.6371, 0.1753, 0.7842], ["O", 0.4723, 0.7286, 0.9628], ["O", 0.6922, 0.8917, 0.4249], ["O", 0.8701, 0.3304, 0.1178], ["O", 0.6755, 0.6958, 0.0899], ["Ti", 0.6972, 0.7814, 0.7882], ["O", 0.6008, 0.4516, 0.337], ["Ti", 0.1505, 0.7164, 0.1689], ["Ti", 0.3679, 0.9428, 0.1576], ["O", 0.1379, 0.214, 0.8055], ["O", 0.5035, 0.7065, 0.502], ["O", 0.4806, 0.0299, 0.2501], ["Ti", 0.1196, 0.3726, 0.8917], ["Ti", 0.066, 0.2962, 0.4096], ["Ti", 0.6294, 0.334, 0.7518], ["Ti", 0.1217, 0.0285, 0.2621], ["O", 0.4522, 0.5752, 0.2437], ["Ti", 0.8945, 0.7363, 0.6301], ["O", 0.3167, 0.5964, 0.4212], ["O", 0.0806, 0.8208, 0.8634], ["Sc", 0.4058, 0.3787, 0.9318], ["Ti", 0.6106, 0.8884, 0.5566], ["Ti", 0.0914, 0.1125, 0.9825], ["O", 0.0838, 0.1704, 0.3165], ["O", 0.7143, 0.4204, 0.6486], ["O", 0.9686, 0.3786, 0.315], ["O", 0.22, 0.0378, 0.9334], ["Sc", 0.3625, 0.4055, 0.6424], ["O", 0.8065, 0.5412, 0.4178], ["O", 0.6608, 0.1884, 0.1276], ["O", 0.1155, 0.1846, 0.5511], ["Ti", 0.1743, 0.8492, 0.7248], ["O", 0.2213, 0.8699, 0.1895], ["Sc", 0.9325, 0.6455, 0.3544], ["O", 0.3362, 0.1796, 0.4277], ["O", 0.7552, 0.3257, 0.4372], ["Sc", 0.7907, 0.4251, 0.274], ["O", 0.6835, 0.3787, 0.9028], ["O", 0.0098, 0.3917, 0.7656], ["O", 0.468, 0.4324, 0.5], ["Ti", 0.4539, 0.8688, 0.8572], ["Ti", 0.2507, 0.0935, 0.5419], ["Ti", 0.8281, 0.4416, 0.5408], ["Sc", 0.1038, 0.839, 0.4663], ["O", 0.8946, 0.1715, 0.6964], ["O", 0.063, 0.567, 0.4801], ["O", 0.0558, 0.042, 0.1195], ["O", 0.909, 0.7832, 0.4679], ["Ti", 0.5901, 0.8345, 0.0653], ["O", 0.6629, 0.0146, 0.6392], ["O", 0.0996, 0.2785, 0.0265], ["Ti", 0.7864, 0.1025, 0.793], ["Ti", 0.3982, 0.1719, 0.286], ["O", 0.2617, 0.4298, 0.866], ["O", 0.3243, 0.7988, 0.7872], ["O", 0.4695, 0.9871, 0.5512], ["O", 0.8886, 0.5621, 0.2002], ["Ti", 0.1789, 0.5395, 0.3712], ["Sc", 0.0114, 0.6462, 0.8974], ["O", 0.0557, 0.493, 0.9778], ["O", 0.3769, 0.581, 0.6721], ["O", 0.1953, 0.3803, 0.3824], ["O", 0.9815, 0.0458, 0.8891], ["O", 0.4243, 0.3123, 0.1958], ["Ti", 0.9326, 0.8936, 0.8861], ["O", 0.0061, 0.9431, 0.346], ["Sc", 0.6749, 0.5499, 0.9718], ["O", 0.1081, 0.7178, 0.3308], ["Ti", 0.0309, 0.2477, 0.6815], ["O", 0.8611, 0.8429, 0.0146], ["O", 0.7375, 0.7828, 0.6258], ["Ti", 0.8479, 0.7019, 0.0992], ["O", 0.6745, 0.4277, 0.1259], ["O", 0.2808, 0.0864, 0.2066], ["O", 0.0321, 0.8366, 0.6356], ["O", 0.9709, 0.3561, 0.5518], ["O", 0.8016, 0.9443, 0.7991], ["Ti", 0.5953, 0.3163, 0.4515], ["O", 0.1422, 0.54, 0.2136], ["O", 0.3509, 0.1837, 0.6631], ["Ti", 0.3018, 0.1199, 0.8179], ["O", 0.6622, 0.6398, 0.8257], ["Ti", 0.6505, 0.0775, 0.2381], ["O", 0.4601, 0.7986, 0.1761], ["O", 0.4314, 0.944, 0.0141], ["O", 0.62, 0.8744, 0.906], ["O", 0.8776, 0.7455, 0.7966], ["O", 0.8462, 0.5986, 0.9758], ["Ti", 0.3909, 0.7243, 0.6359], ["Ti", 0.5167, 0.0966, 0.6564], ["Ti", 0.4182, 0.6566, 0.0924], ["Ti", 0.4719, 0.5746, 0.4146], ["O", 0.4848, 0.5046, 0.0363], ["Sc", 0.0223, 0.4202, 0.1377], ["O", 0.2436, 0.7799, 0.5834], ["O", 0.2129, 0.9999, 0.6877], ["O", 0.4837, 0.3893, 0.7756], ["O", 0.0264, 0.7135, 0.078], ["O", 0.5331, 0.8101, 0.712], ["O", 0.4401, 0.022, 0.7912], ["Ti", 0.8422, 0.9031, 0.3504], ["Ti", 0.5238, 0.4354, 0.1914], ["O", 0.8071, 0.1762, 0.9315], ["O", 0.1924, 0.4123, 0.6228], ["Ti", 0.7486, 0.2827, 0.0331], ["O", 0.8471, 0.78, 0.2527], ["O", 0.2676, 0.6636, 0.0706]]}, "structure_after_r2scan": {"lattice_angstrom": [[11.481, -0.075, 0.061], [-0.075, 11.294, 0.011], [0.061, 0.011, 11.533]], "sites_fractional": [["O", 0.2036, 0.985, 0.4289], ["O", 0.3786, 0.2107, 0.9183], ["O", 0.1017, 0.6241, 0.7493], ["O", 0.5591, 0.2419, 0.595], ["O", 0.5669, 0.199, 0.3476], ["O", 0.6608, 0.9439, 0.1436], ["O", 0.9037, 0.5723, 0.6313], ["Ti", 0.0729, 0.511, 0.647], ["O", 0.7826, 0.047, 0.3125], ["O", 0.6692, 0.169, 0.7699], ["O", 0.4697, 0.7282, 0.9623], ["O", 0.6923, 0.8571, 0.4107], ["O", 0.8673, 0.3307, 0.1343], ["O", 0.6737, 0.6959, 0.0901], ["Ti", 0.6939, 0.7832, 0.7865], ["O", 0.6023, 0.4519, 0.3387], ["Ti", 0.1474, 0.7184, 0.1665], ["Ti", 0.3661, 0.9446, 0.153], ["O", 0.1429, 0.2178, 0.812], ["O", 0.5042, 0.7096, 0.5053], ["O", 0.4783, 0.0287, 0.2483], ["Ti", 0.1244, 0.377, 0.8971], ["Ti", 0.0698, 0.2977, 0.4122], ["Ti", 0.633, 0.3251, 0.7535], ["Ti", 0.1221, 0.0322, 0.2606], ["O", 0.4554, 0.577, 0.2458], ["Ti", 0.8988, 0.7332, 0.6298], ["O", 0.3204, 0.602, 0.4199], ["O", 0.0725, 0.8253, 0.8628], ["Sc", 0.42, 0.3771, 0.9279], ["Ti", 0.6162, 0.8407, 0.5405], ["Ti", 0.0866, 0.1157, 0.984], ["O", 0.0857, 0.1771, 0.3112], ["O", 0.7232, 0.4146, 0.6586], ["O", 0.9718, 0.3868, 0.3227], ["O", 0.2137, 0.0415, 0.9361], ["Sc", 0.3623, 0.3871, 0.6396], ["O", 0.8127, 0.5408, 0.424], ["O", 0.6633, 0.184, 0.1258], ["O", 0.1233, 0.1897, 0.5467], ["Ti", 0.1717, 0.8483, 0.7258], ["O", 0.2194, 0.873, 0.186], ["Sc", 0.9362, 0.6441, 0.3519], ["O", 0.3349, 0.1911, 0.4224], ["O", 0.7532, 0.3241, 0.4435], ["Sc", 0.7917, 0.4241, 0.2794], ["O", 0.6594, 0.3736, 0.9118], ["O", 0.0175, 0.3985, 0.7707], ["O", 0.4667, 0.4306, 0.4983], ["Ti", 0.4521, 0.8666, 0.856], ["Ti", 0.2655, 0.0869, 0.5354], ["Ti", 0.833, 0.4365, 0.5443], ["Sc", 0.103, 0.8406, 0.4665], ["O", 0.9187, 0.1732, 0.6932], ["O", 0.0713, 0.577, 0.4871], ["O", 0.0537, 0.0425, 0.12], ["O", 0.9098, 0.7818, 0.4667], ["Ti", 0.5901, 0.8353, 0.0614], ["O", 0.6255, 0.9904, 0.6008], ["O", 0.0974, 0.28, 0.0309], ["Ti", 0.8208, 0.1159, 0.8032], ["Ti", 0.3981, 0.174, 0.2833], ["O", 0.2693, 0.4307, 0.8808], ["O", 0.3194, 0.7964, 0.789], ["O", 0.4104, 0.0098, 0.5492], ["O", 0.8846, 0.5633, 0.2014], ["Ti", 0.1795, 0.5464, 0.3729], ["Sc", 0.0076, 0.6452, 0.8998], ["O", 0.0576, 0.4966, 0.9832], ["O", 0.37, 0.5738, 0.668], ["O", 0.1979, 0.3872, 0.3878], ["O", 0.9696, 0.0512, 0.8918], ["O", 0.4276, 0.3128, 0.1939], ["Ti", 0.9249, 0.8936, 0.8801], ["O", 0.0051, 0.9467, 0.3461], ["Sc", 0.6709, 0.5493, 0.9728], ["O", 0.1089, 0.7226, 0.3295], ["Ti", 0.0551, 0.2552, 0.6783], ["O", 0.8545, 0.8396, 0.0074], ["O", 0.7368, 0.7707, 0.6223], ["Ti", 0.8455, 0.7003, 0.0997], ["O", 0.6776, 0.4324, 0.1289], ["O", 0.2816, 0.0896, 0.2036], ["O", 0.0308, 0.8353, 0.634], ["O", 0.9761, 0.36, 0.5537], ["O", 0.8006, 0.9532, 0.7892], ["Ti", 0.5933, 0.3132, 0.4529], ["O", 0.1362, 0.5435, 0.2177], ["O", 0.3414, 0.1955, 0.6699], ["Ti", 0.3012, 0.123, 0.8195], ["O", 0.6598, 0.6407, 0.8279], ["Ti", 0.6477, 0.0745, 0.2392], ["O", 0.4592, 0.8003, 0.1724], ["O", 0.4292, 0.9456, 0.0096], ["O", 0.619, 0.876, 0.9029], ["O", 0.8714, 0.7463, 0.7927], ["O", 0.8438, 0.5945, 0.9765], ["Ti", 0.3832, 0.7205, 0.6422], ["Ti", 0.5067, 0.0854, 0.6452], ["Ti", 0.4165, 0.6563, 0.0935], ["Ti", 0.4719, 0.5724, 0.4141], ["O", 0.487, 0.5065, 0.0402], ["Sc", 0.0217, 0.4186, 0.141], ["O", 0.2421, 0.78, 0.5844], ["O", 0.2074, 0.999, 0.6905], ["O", 0.4843, 0.3825, 0.7674], ["O", 0.0237, 0.7155, 0.0762], ["O", 0.5279, 0.802, 0.7143], ["O", 0.4378, 0.0204, 0.7865], ["Ti", 0.8459, 0.9001, 0.3502], ["Ti", 0.5274, 0.4375, 0.1931], ["O", 0.8282, 0.212, 0.9316], ["O", 0.1897, 0.4038, 0.6328], ["Ti", 0.7483, 0.2891, 0.0404], ["O", 0.8566, 0.7822, 0.2479], ["O", 0.2663, 0.6619, 0.0741]]}, "notes_on_the_results": {"why_null": "Values of dielectric_dependent_pbe0_with_vibrations that aren't known to be sound are left out."}, "run_times": ["r²SCAN and HSE06 on the channel's crystal in our DFT code (8 atoms): 8 s on 16 vCPUs (Intel Xeon).", "melt and quench of the insulator on the channel with PET-MAD, 10 runs (267 atoms): 1,107 to 2,271 s each on 16 vCPUs (AMD EPYC, Intel Xeon).", "r²SCAN relaxation of the stack in our DFT code, 10 runs (363 atoms): 186 to 449 s each on 16 vCPUs (Intel Xeon).", "melt, quench and vibrations of the glass with PET-MAD, on its energy's gradient, 6 runs (116 atoms): 4,211 to 4,891 s each on 4 vCPUs (AMD EPYC).", "r²SCAN relaxation of the glass in our DFT code, 6 runs (116 atoms): 177 to 601 s each on 16 vCPUs (AMD EPYC, Intel Xeon).", "levels of the glass in our DFT code, once with HSE06 and twice with dielectric-dependent PBE0, 6 runs (116 atoms): 321 to 1,067 s each on 16 vCPUs (AMD EPYC, Intel Xeon)."]}